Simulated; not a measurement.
{"formula": "CuB4O7", "space_group": "Cmcm", "property": "infrared spectrum", "method": {"name": "r²SCAN, from the harmonic vibrations at Γ and the Born charges, with those charges from Berry phases, and with the electronic permittivity in HSE06", "program": "dft", "known_error": "In our tests of r²SCAN on 200 measured infrared and Raman lines of 41 crystals, half of the frequencies were within 1.6% and nine in ten within 7%, soft ones worst, but no intensity was compared with a measurement; none of those tests was on a magnet."}, "notes": ["In our tests HSE06's electronic permittivity was 5% below the measured one in MnO, and 7 to 25% below PBEsol+U's in four oxides.", "By symmetry, the optical modes are 10Ag + 11B1g + 7B2g + 8B3g, seen in Raman spectra alone; 8B1u + 10B2u + 9B3u, seen in infrared spectra alone; and 6Au, seen in neither.", "Only a few kinds of bond are examined in naming a mode's motion, so it may also stretch others.", "The magnetic order has less symmetry than the atoms, and the modes are averaged over its domains, so any splitting that it causes is left out.", "The lines are at their harmonic, transverse frequencies. Stability away from Γ wasn't calculated. Intensities are areas, averaged over directions and for a mole of the formula as it's written. A relative one has the largest as 100, and is null where symmetry forbids the line. Brackets give the direction of the field that is absorbed. Only the main shares of the kinetic energy are given.", "The remaining notes are on the crystal's structure and ground state.", "r²SCAN can choose the wrong magnetic order, or give one to a crystal that really has none."], "caution": "The crystal's structure or ground state is in some doubt; see the notes after the results.", "values": {"infrared_active_lines": 27, "strongest_line_cm-1": 923, "its_intensity_km_per_mol": 2078, "total_intensity_km_per_mol": 11748, "highest_polar_longitudinal_frequency_cm-1": 1326, "lines": [{"frequency_cm-1": 145, "symmetry": "Ag", "relative_intensity": null, "raman_active": true, "kinetic_energy": "Cu 99%"}, {"frequency_cm-1": 157, "symmetry": "B1g", "relative_intensity": null, "raman_active": true, "kinetic_energy": "Cu 52%, O 42%"}, {"frequency_cm-1": 171, "symmetry": "B2u (∥ b)", "relative_intensity": 3, "raman_active": false, "kinetic_energy": "Cu 71%, O 21%"}, {"frequency_cm-1": 191, "symmetry": "B3g", "relative_intensity": null, "raman_active": true, "kinetic_energy": "Cu 78%, O 17%"}, {"frequency_cm-1": 206, "symmetry": "B2g", "relative_intensity": null, "raman_active": true, "kinetic_energy": "O 87%"}, {"frequency_cm-1": 265, "symmetry": "B1u (∥ c)", "relative_intensity": 7, "raman_active": false, "kinetic_energy": "O 48%, Cu 46%"}, {"frequency_cm-1": 283, "symmetry": "B3u (∥ a)", "relative_intensity": 5, "raman_active": false, "kinetic_energy": "Cu 65%, O 27%"}, {"frequency_cm-1": 286, "symmetry": "B1g", "relative_intensity": null, "raman_active": true, "kinetic_energy": "O 59%, Cu 36%"}, {"frequency_cm-1": 294, "symmetry": "B1u (∥ c)", "relative_intensity": 0, "raman_active": false, "kinetic_energy": "O 85%"}, {"frequency_cm-1": 320, "symmetry": "Au", "relative_intensity": null, "raman_active": false, "kinetic_energy": "O 92%"}, {"frequency_cm-1": 332, "symmetry": "Ag", "relative_intensity": null, "raman_active": true, "kinetic_energy": "O 75%, B 24%"}, {"frequency_cm-1": 353, "symmetry": "B3g", "relative_intensity": null, "raman_active": true, "kinetic_energy": "O 87%"}, {"frequency_cm-1": 367, "symmetry": "B1g", "relative_intensity": null, "raman_active": true, "kinetic_energy": "O 58%, B 32%"}, {"frequency_cm-1": 379, "symmetry": "B1u (∥ c)", "relative_intensity": 0, "raman_active": false, "kinetic_energy": "O 78%"}, {"frequency_cm-1": 400, "symmetry": "B2u (∥ b)", "relative_intensity": 0, "raman_active": false, "kinetic_energy": "O 95%"}, {"frequency_cm-1": 428, "symmetry": "B2g", "relative_intensity": null, "raman_active": true, "kinetic_energy": "O 62%, B 38%"}, {"frequency_cm-1": 460, "symmetry": "B3g", "relative_intensity": null, "raman_active": true, "kinetic_energy": "O 95%"}, {"frequency_cm-1": 461, "symmetry": "Ag", "relative_intensity": null, "raman_active": true, "kinetic_energy": "O 83%, B 17%"}, {"frequency_cm-1": 464, "symmetry": "B3u (∥ a)", "relative_intensity": 3, "raman_active": false, "kinetic_energy": "O 91%"}, {"frequency_cm-1": 478, "symmetry": "B1g", "relative_intensity": null, "raman_active": true, "kinetic_energy": "O 71%, B 29%"}, {"frequency_cm-1": 493, "symmetry": "B3g", "relative_intensity": null, "raman_active": true, "kinetic_energy": "O 72%, Cu 16%"}, {"frequency_cm-1": 497, "symmetry": "B2g", "relative_intensity": null, "raman_active": true, "kinetic_energy": "O 70%, B 30%"}, {"frequency_cm-1": 498, "symmetry": "Au", "relative_intensity": null, "raman_active": false, "kinetic_energy": "O 89%"}, {"frequency_cm-1": 507, "symmetry": "B3u (∥ a)", "relative_intensity": 0, "raman_active": false, "kinetic_energy": "O 93%"}, {"frequency_cm-1": 530, "symmetry": "B2u (∥ b)", "relative_intensity": 2, "raman_active": false, "kinetic_energy": "O 91%"}, {"frequency_cm-1": 552, "symmetry": "Ag", "relative_intensity": null, "raman_active": true, "kinetic_energy": "O 97%"}, {"frequency_cm-1": 556, "symmetry": "Au", "relative_intensity": null, "raman_active": false, "kinetic_energy": "O 59%, B 41%"}, {"frequency_cm-1": 562, "symmetry": "B2g", "relative_intensity": null, "raman_active": true, "kinetic_energy": "O 77%, B 23%"}, {"frequency_cm-1": 580, "symmetry": "B1g", "relative_intensity": null, "raman_active": true, "kinetic_energy": "B 57%, O 43%"}, {"frequency_cm-1": 599, "symmetry": "B1u (∥ c)", "relative_intensity": 2, "raman_active": false, "kinetic_energy": "O 71%, B 27%"}, {"frequency_cm-1": 605, "symmetry": "Ag", "relative_intensity": null, "raman_active": true, "kinetic_energy": "O 86%"}, {"frequency_cm-1": 636, "symmetry": "B1u (∥ c)", "relative_intensity": 11, "raman_active": false, "kinetic_energy": "O 51%, B 46%"}, {"frequency_cm-1": 639, "symmetry": "B1g", "relative_intensity": null, "raman_active": true, "kinetic_energy": "O 77%, B 23%", "motion": "stretches B–O"}, {"frequency_cm-1": 642, "symmetry": "B2u (∥ b)", "relative_intensity": 0, "raman_active": false, "kinetic_energy": "O 88%"}, {"frequency_cm-1": 669, "symmetry": "B3u (∥ a)", "relative_intensity": 34, "raman_active": false, "kinetic_energy": "B 54%, O 46%"}, {"frequency_cm-1": 676, "symmetry": "B3g", "relative_intensity": null, "raman_active": true, "kinetic_energy": "B 67%, O 33%"}, {"frequency_cm-1": 711, "symmetry": "B3u (∥ a)", "relative_intensity": 10, "raman_active": false, "kinetic_energy": "B 50%, O 49%"}, {"frequency_cm-1": 712, "symmetry": "Ag", "relative_intensity": null, "raman_active": true, "kinetic_energy": "B 55%, O 45%"}, {"frequency_cm-1": 716, "symmetry": "B2u (∥ b)", "relative_intensity": 80, "raman_active": false, "kinetic_energy": "B 76%, O 24%", "motion": "stretches B–O"}, {"frequency_cm-1": 748, "symmetry": "B2g", "relative_intensity": null, "raman_active": true, "kinetic_energy": "B 55%, O 45%", "motion": "stretches B–O"}, {"frequency_cm-1": 754, "symmetry": "B1u (∥ c)", "relative_intensity": 58, "raman_active": false, "kinetic_energy": "O 51%, B 49%", "motion": "stretches B–O"}, {"frequency_cm-1": 758, "symmetry": "B2u (∥ b)", "relative_intensity": 2, "raman_active": false, "kinetic_energy": "O 90%"}, {"frequency_cm-1": 758, "symmetry": "Au", "relative_intensity": null, "raman_active": false, "kinetic_energy": "O 60%, B 40%", "motion": "stretches B–O"}, {"frequency_cm-1": 772, "symmetry": "B1g", "relative_intensity": null, "raman_active": true, "kinetic_energy": "O 89%"}, {"frequency_cm-1": 789, "symmetry": "B3g", "relative_intensity": null, "raman_active": true, "kinetic_energy": "O 98%"}, {"frequency_cm-1": 795, "symmetry": "B2u (∥ b)", "relative_intensity": 3, "raman_active": false, "kinetic_energy": "O 64%, B 36%"}, {"frequency_cm-1": 799, "symmetry": "Ag", "relative_intensity": null, "raman_active": true, "kinetic_energy": "O 81%, B 19%", "motion": "stretches B–O"}, {"frequency_cm-1": 828, "symmetry": "B3u (∥ a)", "relative_intensity": 3, "raman_active": false, "kinetic_energy": "O 95%"}, {"frequency_cm-1": 903, "symmetry": "B1g", "relative_intensity": null, "raman_active": true, "kinetic_energy": "O 65%, B 35%"}, {"frequency_cm-1": 922, "symmetry": "B3g", "relative_intensity": null, "raman_active": true, "kinetic_energy": "O 60%, B 40%", "motion": "stretches B–O"}, {"frequency_cm-1": 923, "symmetry": "B3u (∥ a)", "relative_intensity": 100, "raman_active": false, "kinetic_energy": "O 52%, B 48%", "motion": "stretches B–O"}, {"frequency_cm-1": 942, "symmetry": "Ag", "relative_intensity": null, "raman_active": true, "kinetic_energy": "O 81%, B 19%"}, {"frequency_cm-1": 951, "symmetry": "Au", "relative_intensity": null, "raman_active": false, "kinetic_energy": "O 69%, B 31%", "motion": "stretches B–O"}, {"frequency_cm-1": 964, "symmetry": "B2g", "relative_intensity": null, "raman_active": true, "kinetic_energy": "B 52%, O 48%", "motion": "stretches B–O"}, {"frequency_cm-1": 975, "symmetry": "B1u (∥ c)", "relative_intensity": 70, "raman_active": false, "kinetic_energy": "B 56%, O 44%", "motion": "stretches B–O"}, {"frequency_cm-1": 1002, "symmetry": "B1u (∥ c)", "relative_intensity": 45, "raman_active": false, "kinetic_energy": "B 80%, O 20%", "motion": "stretches B–O"}, {"frequency_cm-1": 1003, "symmetry": "B1g", "relative_intensity": null, "raman_active": true, "kinetic_energy": "B 63%, O 37%", "motion": "stretches B–O"}, {"frequency_cm-1": 1052, "symmetry": "B1g", "relative_intensity": null, "raman_active": true, "kinetic_energy": "B 81%, O 19%", "motion": "stretches B–O"}, {"frequency_cm-1": 1070, "symmetry": "B2g", "relative_intensity": null, "raman_active": true, "kinetic_energy": "B 89%", "motion": "stretches B–O"}, {"frequency_cm-1": 1074, "symmetry": "Au", "relative_intensity": null, "raman_active": false, "kinetic_energy": "B 69%, O 31%", "motion": "stretches B–O"}, {"frequency_cm-1": 1079, "symmetry": "B2u (∥ b)", "relative_intensity": 11, "raman_active": false, "kinetic_energy": "B 77%, O 23%", "motion": "stretches B–O"}, {"frequency_cm-1": 1083, "symmetry": "Ag", "relative_intensity": null, "raman_active": true, "kinetic_energy": "B 79%, O 21%", "motion": "stretches B–O"}, {"frequency_cm-1": 1088, "symmetry": "B3u (∥ a)", "relative_intensity": 27, "raman_active": false, "kinetic_energy": "B 52%, O 48%", "motion": "stretches B–O"}, {"frequency_cm-1": 1093, "symmetry": "B3g", "relative_intensity": null, "raman_active": true, "kinetic_energy": "B 62%, O 38%", "motion": "stretches B–O"}, {"frequency_cm-1": 1120, "symmetry": "B2u (∥ b)", "relative_intensity": 74, "raman_active": false, "kinetic_energy": "B 57%, O 43%", "motion": "stretches B–O"}, {"frequency_cm-1": 1130, "symmetry": "B2u (∥ b)", "relative_intensity": 12, "raman_active": false, "kinetic_energy": "B 90%", "motion": "stretches B–O"}, {"frequency_cm-1": 1161, "symmetry": "B1g", "relative_intensity": null, "raman_active": true, "kinetic_energy": "B 59%, O 40%", "motion": "stretches B–O"}, {"frequency_cm-1": 1191, "symmetry": "B3u (∥ a)", "relative_intensity": 4, "raman_active": false, "kinetic_energy": "B 53%, O 47%", "motion": "stretches B–O"}, {"frequency_cm-1": 1221, "symmetry": "Ag", "relative_intensity": null, "raman_active": true, "kinetic_energy": "B 71%, O 29%", "motion": "stretches B–O"}]}, "structure": {"cell": {"a": 10.8, "b": 6.477, "c": 5.107}, "sites": [["Cu", "4c", 0, 0.2207, 0.25], ["B", "8e", 0.2031, 0, 0], ["B", "8g", 0.1138, 0.6869, 0.25], ["O", "4c", 0, 0.576, 0.25], ["O", "8g", 0.2205, 0.5226, 0.25], ["O", "16h", 0.1269, 0.1833, 0.5202]], "relaxed_in": "r²SCAN", "starting_structure": "a calculated one from the Materials Project"}, "ground_state": {"method": "r²SCAN", "program": "dft", "energy_above_hull_meV_per_atom": 25, "magnetic_order": "antiferromagnetic"}, "notes_on_the_results": {"notes": ["The Born charges, as means over directions and each element's atoms, are 2.07 for Cu, 2.57 for B and −1.77 for O. A line's dipole needn't follow from the mean Born charges, since their principal values run from 1.64 to 2.39 for Cu and from −2.39 to −1.06 for O.", "The remaining notes are on the crystal's structure and ground state.", "Without a U, the gap in r²SCAN of a compound with moments on an open d shell can be several times too narrow."]}, "run_times": {"this_property": ["r²SCAN finite-difference Γ-point phonons with their ground state (48 atoms, 45 k-points, spin-polarised): 2.0 h on 16 vCPUs (AMD EPYC).", "r²SCAN single point with Berry-phase polarisation, 73 runs (48 atoms, 80 k-points, spin-polarised): 3.0 to 11 min each on 16 vCPUs (AMD EPYC), summing to 5.7 h.", "HSE06 single point (48 atoms, 18 k-points, spin-polarised): 48 s on 16 vCPUs (AMD EPYC).", "HSE06 DFPT permittivity and Born charges with their ground state (48 atoms, 18 k-points, spin-polarised): 27 min on 32 vCPUs (AMD EPYC).", "Together these used 139 vCPU-hours."]}}